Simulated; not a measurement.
{"material": "amorphous Zr₇₆La₂₄ oxide", "nominal_atomic_percent": {"La": 8.33, "O": 65.28, "Zr": 26.39}, "how_its_cells_were_made": "The learned potential PET-MAD-S 1.6 cooled 6 melts of about 98 atoms (starting temperature 4000 to 4400 K) at 89 to 97 K/ps, with its pressure corrected to DFT's, to 45% of their starting temperature, and then to 300 K in a few ps. VASP, in r²SCAN+rVV10 without spin, then relaxed each glass's atoms and volume at 0 K. Springs kept the hot anions from pairing. So fast a quench leaves more disorder than a real glass has, and the composition may really crystallise or unmix.", "cell": "Number 2 of 6. One cell's values scatter about the glass's.", "atoms_in_the_cell": {"La": 8, "O": 64, "Zr": 26}, "structure": {"method": "A learned potential's quench, last relaxed in r²SCAN+rVV10 by our DFT code.", "cubic_cell_side_angstrom": 10.945, "positions_angstrom": {"La": [[9.38, 4.21, 4.55], [3.87, 1.37, 1.56], [7.56, 7.89, 9.74], [4.38, 7.53, 0.9], [1.64, 4.99, 6.6], [1.85, 1.74, 4.45], [9.15, 10.63, 4.68], [9.51, 4.15, 9.32]], "O": [[3.4, 6.89, 6.6], [5.38, 0.25, 10.91], [3.01, 7.48, 9.57], [1.81, 0.47, 2.47], [0.16, 10.1, 0.13], [10.29, 2.0, 0.15], [6.79, 3.38, 8.57], [3.06, 10.25, 5.05], [7.94, 3.34, 0.06], [8.99, 6.87, 0.64], [0.73, 7.41, 10.8], [0.7, 4.85, 2.58], [2.71, 9.26, 0.84], [2.82, 4.34, 8.86], [8.08, 0.51, 10.94], [0.34, 3.23, 5.59], [0.51, 6.06, 8.47], [3.05, 3.99, 4.94], [8.92, 1.74, 5.75], [8.67, 6.36, 8.32], [0.45, 0.56, 8.54], [5.13, 4.62, 6.93], [9.59, 6.51, 3.18], [8.11, 3.81, 2.61], [5.26, 3.48, 10.93], [0.9, 8.85, 8.1], [2.86, 5.64, 0.91], [6.95, 3.62, 5.47], [10.45, 2.4, 2.8], [8.39, 0.33, 2.58], [4.97, 4.11, 3.13], [9.25, 9.27, 8.96], [0.56, 3.19, 8.34], [5.39, 8.9, 9.52], [4.24, 1.61, 4.03], [5.27, 10.49, 2.86], [6.6, 0.69, 8.5], [1.33, 8.61, 5.59], [5.32, 6.08, 9.43], [9.29, 8.47, 5.93], [2.34, 1.41, 6.92], [0.29, 4.73, 0.06], [8.82, 4.02, 7.04], [5.16, 8.6, 5.0], [10.56, 6.23, 5.98], [6.98, 10.33, 5.71], [7.53, 6.22, 5.14], [6.45, 7.38, 7.3], [4.31, 2.0, 9.0], [2.72, 10.76, 9.23], [2.49, 3.1, 2.45], [9.03, 1.67, 8.43], [6.49, 1.85, 1.59], [7.64, 8.7, 3.54], [6.31, 6.07, 1.61], [5.5, 1.56, 6.16], [3.85, 6.95, 3.16], [1.8, 6.31, 4.53], [10.6, 9.42, 3.42], [4.02, 9.56, 7.37], [1.05, 7.66, 2.51], [6.87, 8.62, 0.98], [2.12, 2.17, 0.01], [0.29, 0.27, 5.84]], "Zr": [[6.79, 10.55, 1.62], [7.82, 7.18, 2.28], [1.86, 5.78, 10.02], [3.22, 7.92, 4.89], [6.33, 4.05, 1.67], [10.62, 1.89, 7.01], [0.99, 9.74, 1.95], [7.17, 5.28, 6.85], [7.1, 8.26, 5.49], [5.03, 10.8, 4.91], [1.86, 10.29, 6.88], [4.55, 7.59, 8.09], [7.35, 2.04, 7.0], [8.79, 2.07, 1.59], [2.2, 1.97, 8.96], [2.77, 5.14, 3.07], [0.8, 3.07, 1.32], [4.81, 10.76, 8.88], [6.6, 1.92, 10.23], [10.24, 7.53, 7.58], [1.67, 9.09, 9.98], [10.85, 6.37, 1.43], [4.96, 3.28, 5.06], [4.85, 4.16, 8.95], [0.03, 7.58, 4.43], [9.77, 0.16, 9.74]]}}, "density": {"method": "The volume that VASP's r²SCAN+rVV10 gave after the learned potential's quench.", "known_error": "It was 4% from the measured density (root mean square) in 45 oxide glasses and dense films.", "g_per_cm3": 5.71}, "thermal_conductivity": {"method": "Calculated by the harmonic theory of Allen and Feldman, in r²SCAN+rVV10 without spin, by our plane-wave PAW DFT code. That relaxed the cell's atoms again at its volume, to 0.003 eV/Å, and found its force constants by perturbation theory, at 500 eV and Γ. They were interpolated to 4×4×4 wavevectors, with the long-ranged forces of the Born charges. A mode's diffusivity sums its couplings to the others by the heat flux, and we gave that sum's delta function a Gaussian's standard deviation of 1.1 meV, which is four spacings of the lower half of the modes. The modes have Bose–Einstein statistics, and the structure is frozen at every temperature. Anharmonicity, the long free paths of sound waves, any electrons' heat and a film's interfaces are left out.", "known_error": "It usually reads low, and it failed its check on films. For about 55 bulk oxide glasses at room temperature, it gave a median 0.8 of the measured value, and 0.65 to 1.1 for eight in ten. About a quarter of those were measured as diffusivities, which we multiplied by our own heat capacities. For 19 oxide and nitride films the median was 0.8 too, but that range was 0.5 to 1.6, and it predicted the changes between one laboratory's films no better than assuming none. In–Zn and In–Ga–Zn oxides read 0.45 to 0.75, and no oxide of Hf or Zr could be checked. Other temperatures are nearly unchecked, and the cold values can be much lower still, as Si₃N₄'s was at 100 K.", "at_300_k_w_per_m_k": 0.922, "along_x_y_and_z_at_300_k_w_per_m_k": [0.928, 0.89, 0.949], "by_temperature_w_per_m_k": {"100 K": 0.462, "150 K": 0.646, "200 K": 0.774, "250 K": 0.862, "300 K": 0.922, "400 K": 0.994, "500 K": 1.03, "600 K": 1.06}}, "dielectric_response": {"method": "Perturbation theory in r²SCAN+rVV10 by our DFT code, on a shifted 2×2×2 mesh, with the ions' part from the harmonic modes at Γ. One soft mode can dominate that part in a cell.", "known_error": "These weren't themselves checked against measurements. In 356 oxide cells both constants were a median 2% above those of a method in VASP, whose static constant erred by about 25% against measured oxides. That one was 1.6 to 1.8 times too high for five of nine films with much La or Zr, and only 0.4 to 0.6 of the four highest measured constants, those of Nb₂O₅, SrTa₂O₆, LaLuO₃ and a bismuth borate.", "electronic_dielectric_constant": 4.56, "static_dielectric_constant": 23.6, "mean_born_charges_e": {"La": 4.35, "O": -2.6, "Zr": 5.06}}, "run_times": ["r²SCAN+rVV10 relaxation, perturbation theory with a field and Allen–Feldman sums in our DFT code (98 atoms): 531 s on 16 vCPUs (AMD EPYC)."]}